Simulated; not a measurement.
{"series": "V on W in 2H-WSe₂", "what_changes": "the dopant's concentration, and with it the shape of its ordered array", "about": "These values are gathered from the members' own records, and the series may have further members that aren't given here. A pair of members is compared in the methods that have both. The methods disagree on it if two put it in opposite orders, each by more than any stated margin, and it's otherwise too close to tell if one is within that margin. Signs are counted likewise. A percentage is null where the mean size is within the margin. Agreement between methods doesn't show that they're right.", "quantities": [{"quantity": "free electrons for each dopant, with holes negative", "methods_and_checks": ["Plane-wave PAW calculations in VASP 6.6.1 (our patched build) of ordered supercells with the undoped lattice, on r²SCAN's structures (with rVV10 in a layered host), with no spin–orbit coupling. Our own script unfolds their bands onto the host's."], "members": [{"member": "2% of the W sites (3.2×10²⁰ cm⁻³)", "r²SCAN": -1.0, "TASK": -1.0, "LAK": -1.0}, {"member": "3.12% of the W sites (5.0×10²⁰ cm⁻³)", "r²SCAN": -1.0, "TASK": -1.0, "LAK": -1.0}, {"member": "4.17% of the W sites (6.7×10²⁰ cm⁻³)", "r²SCAN": -1.0, "LAK": -1.0}, {"member": "12.5% of the W sites (2.0×10²¹ cm⁻³)", "note": "In HSE06 and TASK it has a moment. In HSE06 a band edge isn't well defined. In r²SCAN and LAK it mixes so much with the band that its mass is rough.", "HSE06": 0.0, "r²SCAN": -1.0, "TASK": -1.0, "LAK": -1.0}], "agreement": {"margin": 0.15, "all methods": {"on_each_member's_sign": {"agree": 3, "disagree": 0, "too_close_to_tell": 1}, "on_each_pair's_order": {"agree": 0, "disagree": 0, "too_close_to_tell": 6}}, "LAK against r²SCAN": {"on_each_member's_sign": {"agree": 4, "disagree": 0}, "on_each_pair's_order": {"agree": 0, "disagree": 0, "too_close_to_tell": 6}, "mean_difference": 0.0, "mean_absolute_difference_as_percent_of_the_mean_size": 0.0, "mean_absolute_difference_in_changes_between_members_as_percent_of_their_mean_size": null}, "TASK against r²SCAN": {"on_each_member's_sign": {"agree": 3, "disagree": 0}, "on_each_pair's_order": {"agree": 0, "disagree": 0, "too_close_to_tell": 3}, "mean_difference": 0.0, "mean_absolute_difference_as_percent_of_the_mean_size": 0.0, "mean_absolute_difference_in_changes_between_members_as_percent_of_their_mean_size": null}}}, {"quantity": "the change in the gap between the host's band edges, at the undoped lattice, in eV", "methods_and_checks": ["Plane-wave PAW calculations in VASP 6.6.1 (our patched build) of ordered supercells with the undoped lattice, on r²SCAN's structures (with rVV10 in a layered host), with no spin–orbit coupling. Our own script unfolds their bands onto the host's. None of these functionals has the carriers' dynamical screening, which narrows a real doped crystal's gap, and only the hybrid has part of their exchange. The gap's narrowing by carriers missed our check: for Si in β-Ga₂O₃ and Zn in GaAs, HSE06 gave only about 12% of that inferred from measurements, and the meta-GGAs about 5%. For 11 isovalent dopants in tetrahedral hosts and In₂O₃, HSE06's change of gap, with the lattice free, always had the measured sign, and a median error of 0.02 eV, or 18% (15 to 34% in the meta-GGAs). It missed our check on the differences between one host's dopants. The array's shape matters. For 147 dopants in two shapes of cell, scaled to one concentration, r²SCAN's change of gap differed by a median of 0.012 eV (28% of it), and for one in ten by over 0.04 eV, or more than its own size. The edges are the host's own, at Γ and at 0.54 of the way from Γ to K, and each is the mean of any states that the dopant splits, at one k-point of the cell. Its own states, a split-off one or another valley may lie further into the gap."], "members": [{"member": "2% of the W sites (3.2×10²⁰ cm⁻³)", "r²SCAN": -0.032, "TASK": -0.042, "LAK": -0.036}, {"member": "3.12% of the W sites (5.0×10²⁰ cm⁻³)", "r²SCAN": -0.04, "TASK": -0.054, "LAK": -0.047}, {"member": "4.17% of the W sites (6.7×10²⁰ cm⁻³)", "r²SCAN": -0.049, "LAK": -0.058}, {"member": "12.5% of the W sites (2.0×10²¹ cm⁻³)", "note": "In HSE06 and TASK it has a moment. In HSE06 a band edge isn't well defined. In r²SCAN and LAK it mixes so much with the band that its mass is rough.", "r²SCAN": -0.127, "TASK": -0.169, "LAK": -0.142}], "agreement": {"margin": 0.01, "all methods": {"on_each_member's_sign": {"agree": 4, "disagree": 0}, "on_each_pair's_order": {"agree": 4, "disagree": 0, "too_close_to_tell": 2}}, "LAK against r²SCAN": {"on_each_member's_sign": {"agree": 4, "disagree": 0}, "on_each_pair's_order": {"agree": 4, "disagree": 0, "too_close_to_tell": 2}, "mean_difference": -0.00875, "mean_absolute_difference_as_percent_of_the_mean_size": 14.1, "mean_absolute_difference_in_changes_between_members_as_percent_of_their_mean_size": 11.9}, "TASK against r²SCAN": {"on_each_member's_sign": {"agree": 3, "disagree": 0}, "on_each_pair's_order": {"agree": 2, "disagree": 0, "too_close_to_tell": 1}, "mean_difference": -0.022, "mean_absolute_difference_as_percent_of_the_mean_size": 33.2, "mean_absolute_difference_in_changes_between_members_as_percent_of_their_mean_size": 33.7}}}, {"quantity": "the Fermi level's depth into the valence band, in eV", "methods_and_checks": ["Plane-wave PAW calculations in VASP 6.6.1 (our patched build) of ordered supercells with the undoped lattice, on r²SCAN's structures (with rVV10 in a layered host), with no spin–orbit coupling. Our own script unfolds their bands onto the host's. The rise of the absorption edge, or of the Fermi level over the valence edge, missed our check: for 10 donors in oxides and GaN, HSE06's was always above the measured one, by a median of 0.24 eV, or 82%, and the meta-GGAs' by 0.23 to 0.29 eV. It had the right order in 39 of the 41 pairs of one lab's samples that differ by over 0.05 eV. Between two shapes of cell, for 120 donors and acceptors in r²SCAN, the dopant's effect on the Fermi level differed by a median of 0.006 eV (2% of its depth), and for one in ten by over 0.04 eV (9%). Its effect on the mass differed by under 4% of the mass for nine in ten. "], "members": [{"member": "2% of the W sites (3.2×10²⁰ cm⁻³)", "r²SCAN": 0.169, "TASK": 0.172, "LAK": 0.175}, {"member": "3.12% of the W sites (5.0×10²⁰ cm⁻³)", "r²SCAN": 0.217, "TASK": 0.22, "LAK": 0.226}, {"member": "4.17% of the W sites (6.7×10²⁰ cm⁻³)", "r²SCAN": 0.254, "LAK": 0.262}, {"member": "12.5% of the W sites (2.0×10²¹ cm⁻³)", "note": "In HSE06 and TASK it has a moment. In HSE06 a band edge isn't well defined. In r²SCAN and LAK it mixes so much with the band that its mass is rough."}], "agreement": {"margin": 0.03, "all methods": {"on_each_member's_sign": {"agree": 3, "disagree": 0}, "on_each_pair's_order": {"agree": 3, "disagree": 0}}, "LAK against r²SCAN": {"on_each_member's_sign": {"agree": 3, "disagree": 0}, "on_each_pair's_order": {"agree": 3, "disagree": 0}, "mean_difference": 0.00767, "mean_absolute_difference_as_percent_of_the_mean_size": 3.6, "mean_absolute_difference_in_changes_between_members_as_percent_of_their_mean_size": 3.5}, "TASK against r²SCAN": {"on_each_member's_sign": {"agree": 2, "disagree": 0}, "on_each_pair's_order": {"agree": 1, "disagree": 0}, "mean_difference": 0.003, "mean_absolute_difference_as_percent_of_the_mean_size": 1.6, "mean_absolute_difference_in_changes_between_members_as_percent_of_their_mean_size": 0.0}}}, {"quantity": "the holes' optical mass, in free electron masses", "methods_and_checks": ["Plane-wave PAW calculations in VASP 6.6.1 (our patched build) of ordered supercells with the undoped lattice, on r²SCAN's structures (with rVV10 in a layered host), with no spin–orbit coupling. Our own script unfolds their bands onto the host's. The masses missed our check against measured plasma energies: for 10 pairs of host and dopant, HSE06's median error was 32%, and the meta-GGAs' 19 to 34%. In HSE06, Mo in In₂O₃ got no mass, and counts as a miss. P in Ge was within 1%, Sn in In₂O₃ about 10% too light, C in GaAs 45% too heavy, and Nb in SrTiO₃ 65% too light. Two labs' masses for Al in ZnO themselves differ by a factor of 1.8. Between two shapes of cell, for 120 donors and acceptors in r²SCAN, the dopant's effect on the Fermi level differed by a median of 0.006 eV (2% of its depth), and for one in ten by over 0.04 eV (9%). Its effect on the mass differed by under 4% of the mass for nine in ten."], "members": [{"member": "2% of the W sites (3.2×10²⁰ cm⁻³)", "r²SCAN": 0.907, "TASK": 0.87, "LAK": 0.88}, {"member": "3.12% of the W sites (5.0×10²⁰ cm⁻³)", "r²SCAN": 0.905, "TASK": 0.854, "LAK": 0.859}, {"member": "4.17% of the W sites (6.7×10²⁰ cm⁻³)", "r²SCAN": 0.897, "LAK": 0.867}, {"member": "12.5% of the W sites (2.0×10²¹ cm⁻³)", "note": "In HSE06 and TASK it has a moment. In HSE06 a band edge isn't well defined. In r²SCAN and LAK it mixes so much with the band that its mass is rough.", "r²SCAN": 1.04, "LAK": 1.0}], "agreement": {"margin": 0.08, "all methods": {"on_each_member's_sign": {"agree": 4, "disagree": 0}, "on_each_pair's_order": {"agree": 3, "disagree": 0, "too_close_to_tell": 3}}, "LAK against r²SCAN": {"on_each_member's_sign": {"agree": 4, "disagree": 0}, "on_each_pair's_order": {"agree": 3, "disagree": 0, "too_close_to_tell": 3}, "mean_difference": -0.0358, "mean_absolute_difference_as_percent_of_the_mean_size": 3.8, "mean_absolute_difference_in_changes_between_members_as_percent_of_their_mean_size": null}, "TASK against r²SCAN": {"on_each_member's_sign": {"agree": 2, "disagree": 0}, "on_each_pair's_order": {"agree": 0, "disagree": 0, "too_close_to_tell": 1}, "mean_difference": -0.044, "mean_absolute_difference_as_percent_of_the_mean_size": 4.9, "mean_absolute_difference_in_changes_between_members_as_percent_of_their_mean_size": null}}}, {"quantity": "the holes' optical mass over that of the undoped host's rigid bands with as many, less one, in %", "methods_and_checks": ["Plane-wave PAW calculations in VASP 6.6.1 (our patched build) of ordered supercells with the undoped lattice, on r²SCAN's structures (with rVV10 in a layered host), with no spin–orbit coupling. Our own script unfolds their bands onto the host's. Between two shapes of cell, for 120 donors and acceptors in r²SCAN, the dopant's effect on the Fermi level differed by a median of 0.006 eV (2% of its depth), and for one in ten by over 0.04 eV (9%). Its effect on the mass differed by under 4% of the mass for nine in ten."], "members": [{"member": "2% of the W sites (3.2×10²⁰ cm⁻³)", "r²SCAN": 7.0, "TASK": 7.0, "LAK": 6.0}, {"member": "3.12% of the W sites (5.0×10²⁰ cm⁻³)", "r²SCAN": 6.0, "TASK": 6.0, "LAK": 6.0}, {"member": "4.17% of the W sites (6.7×10²⁰ cm⁻³)", "r²SCAN": 8.0, "LAK": 8.0}, {"member": "12.5% of the W sites (2.0×10²¹ cm⁻³)", "note": "In HSE06 and TASK it has a moment. In HSE06 a band edge isn't well defined. In r²SCAN and LAK it mixes so much with the band that its mass is rough.", "r²SCAN": 16.0, "LAK": 15.0}], "agreement": {"margin": 8.0, "all methods": {"on_each_member's_sign": {"agree": 1, "disagree": 0, "too_close_to_tell": 3}, "on_each_pair's_order": {"agree": 2, "disagree": 0, "too_close_to_tell": 4}}, "LAK against r²SCAN": {"on_each_member's_sign": {"agree": 1, "disagree": 0, "too_close_to_tell": 3}, "on_each_pair's_order": {"agree": 2, "disagree": 0, "too_close_to_tell": 4}, "mean_difference": -0.5, "mean_absolute_difference_as_percent_of_the_mean_size": 5.4, "mean_absolute_difference_in_changes_between_members_as_percent_of_their_mean_size": null}, "TASK against r²SCAN": {"on_each_member's_sign": {"agree": 0, "disagree": 0, "too_close_to_tell": 2}, "on_each_pair's_order": {"agree": 0, "disagree": 0, "too_close_to_tell": 1}, "mean_difference": 0.0, "mean_absolute_difference_as_percent_of_the_mean_size": null, "mean_absolute_difference_in_changes_between_members_as_percent_of_their_mean_size": null}}}, {"quantity": "the change in the gap once the lattice is free, in eV", "methods_and_checks": ["Plane-wave PAW calculations in VASP 6.6.1 (our patched build) of ordered supercells with the undoped lattice, on r²SCAN's structures (with rVV10 in a layered host), with no spin–orbit coupling. Our own script unfolds their bands onto the host's. None of these functionals has the carriers' dynamical screening, which narrows a real doped crystal's gap, and only the hybrid has part of their exchange. The gap's narrowing by carriers missed our check: for Si in β-Ga₂O₃ and Zn in GaAs, HSE06 gave only about 12% of that inferred from measurements, and the meta-GGAs about 5%. For 11 isovalent dopants in tetrahedral hosts and In₂O₃, HSE06's change of gap, with the lattice free, always had the measured sign, and a median error of 0.02 eV, or 18% (15 to 34% in the meta-GGAs). It missed our check on the differences between one host's dopants. The array's shape matters. For 147 dopants in two shapes of cell, scaled to one concentration, r²SCAN's change of gap differed by a median of 0.012 eV (28% of it), and for one in ten by over 0.04 eV, or more than its own size. The edges are the host's own, at Γ and at 0.54 of the way from Γ to K, and each is the mean of any states that the dopant splits, at one k-point of the cell. Its own states, a split-off one or another valley may lie further into the gap. To that is added the undoped host's change of gap, in r²SCAN+rVV10, under the strain that would free the doped cell."], "members": [{"member": "3.12% of the W sites (5.0×10²⁰ cm⁻³)", "r²SCAN": -0.067, "TASK": -0.081, "LAK": -0.074}, {"member": "4.17% of the W sites (6.7×10²⁰ cm⁻³)", "r²SCAN": -0.082, "LAK": -0.09}, {"member": "12.5% of the W sites (2.0×10²¹ cm⁻³)", "note": "In HSE06 and TASK it has a moment. In HSE06 a band edge isn't well defined. In r²SCAN and LAK it mixes so much with the band that its mass is rough.", "r²SCAN": -0.179, "TASK": -0.22, "LAK": -0.193}], "agreement": {"margin": 0.01, "all methods": {"on_each_member's_sign": {"agree": 3, "disagree": 0}, "on_each_pair's_order": {"agree": 3, "disagree": 0}}, "LAK against r²SCAN": {"on_each_member's_sign": {"agree": 3, "disagree": 0}, "on_each_pair's_order": {"agree": 3, "disagree": 0}, "mean_difference": -0.00967, "mean_absolute_difference_as_percent_of_the_mean_size": 8.8, "mean_absolute_difference_in_changes_between_members_as_percent_of_their_mean_size": 6.3}, "TASK against r²SCAN": {"on_each_member's_sign": {"agree": 2, "disagree": 0}, "on_each_pair's_order": {"agree": 1, "disagree": 0}, "mean_difference": -0.0275, "mean_absolute_difference_as_percent_of_the_mean_size": 22.4, "mean_absolute_difference_in_changes_between_members_as_percent_of_their_mean_size": 24.1}}}, {"quantity": "the lattice's mean linear strain over the dopants' density, in Å³", "methods_and_checks": ["r²SCAN+rVV10 in VASP 6.6.1 (our patched build): the stress of an ordered supercell, relaxed at the undoped lattice, over the host's stiffness. Against measured lattices, for 17 dopants in Si, Ge, diamond, GaAs, GaSb and two oxides, the median error in the strain over the dopants' density was 0.25 Å³, or 9%, with every sign right, which passed our check. In those oxides, Nb's in SrTiO₃ was 1% too large, and Sn's in In₂O₃ 37% too small. It has no layered host. "], "members": [{"member": "3.12% of the W sites (5.0×10²⁰ cm⁻³)", "r²SCAN+rVV10": -2.21}, {"member": "4.17% of the W sites (6.7×10²⁰ cm⁻³)", "r²SCAN+rVV10": -1.98}, {"member": "12.5% of the W sites (2.0×10²¹ cm⁻³)", "note": "In HSE06 and TASK it has a moment. In HSE06 a band edge isn't well defined. In r²SCAN and LAK it mixes so much with the band that its mass is rough.", "r²SCAN+rVV10": -0.97}]}, {"quantity": "the strain across c over the dopants' density, in Å³", "methods_and_checks": ["r²SCAN+rVV10 in VASP 6.6.1 (our patched build): the stress of an ordered supercell, relaxed at the undoped lattice, over the host's stiffness. Against measured lattices, for 17 dopants in Si, Ge, diamond, GaAs, GaSb and two oxides, the median error in the strain over the dopants' density was 0.25 Å³, or 9%, with every sign right, which passed our check. In those oxides, Nb's in SrTiO₃ was 1% too large, and Sn's in In₂O₃ 37% too small. It has no layered host. "], "members": [{"member": "3.12% of the W sites (5.0×10²⁰ cm⁻³)", "r²SCAN+rVV10": 2.1}, {"member": "4.17% of the W sites (6.7×10²⁰ cm⁻³)", "r²SCAN+rVV10": 1.88}, {"member": "12.5% of the W sites (2.0×10²¹ cm⁻³)", "note": "In HSE06 and TASK it has a moment. In HSE06 a band edge isn't well defined. In r²SCAN and LAK it mixes so much with the band that its mass is rough.", "r²SCAN+rVV10": 1.09}]}, {"quantity": "the strain along c over the dopants' density, in Å³", "methods_and_checks": ["r²SCAN+rVV10 in VASP 6.6.1 (our patched build): the stress of an ordered supercell, relaxed at the undoped lattice, over the host's stiffness. Against measured lattices, for 17 dopants in Si, Ge, diamond, GaAs, GaSb and two oxides, the median error in the strain over the dopants' density was 0.25 Å³, or 9%, with every sign right, which passed our check. In those oxides, Nb's in SrTiO₃ was 1% too large, and Sn's in In₂O₃ 37% too small. It has no layered host. "], "members": [{"member": "3.12% of the W sites (5.0×10²⁰ cm⁻³)", "r²SCAN+rVV10": -10.84}, {"member": "4.17% of the W sites (6.7×10²⁰ cm⁻³)", "r²SCAN+rVV10": -9.72}, {"member": "12.5% of the W sites (2.0×10²¹ cm⁻³)", "note": "In HSE06 and TASK it has a moment. In HSE06 a band edge isn't well defined. In r²SCAN and LAK it mixes so much with the band that its mass is rough.", "r²SCAN+rVV10": -5.09}]}]}